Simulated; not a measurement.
{"formula": "Ca2Zn(PO4)2·2H2O", "space_group": "P-1", "property": "relaxed structure and formation energy", "method": {"name": "r²SCAN", "program": "dft", "known_error": "On oxides and halides in our tests, it missed measured formation enthalpies by 0.07 eV per atom and volumes by 1% on average. Its competing phases and elements may have used any of our builds. Put on one zero, their energies agreed within 0.13 meV per atom in nine of ten, but about one magnetic run in fifty ended in another state."}, "notes": ["A learned potential took the relaxation's first steps, and DFT finished it. No distortion of lower symmetry was looked for, except any that an order of spins or orbitals brings, so the crystal may be unstable against one.", "The hull is built from a list of measured and predicted phases of these elements, in the same method. Most of those were relaxed by a learned potential and then loosely by DFT, which in a few left the potential's cell as it was.", "The formation energy leaves out zero-point energy, which matters with so much hydrogen.", "A label such as H1 counts that element's sites, in the structure's order.", "Our list of phases has no other structure of this formula, so none was compared.", "The relaxed crystal is itself among the listed phases, one from the Materials Project.", "The gap in r²SCAN is typically 20 to 30% too narrow, by our tests."], "values": {"formation_energy_eV_per_atom": -2.269, "energy_above_hull_meV_per_atom": 0, "cohesive_energy_eV_per_atom": 4.91, "band_gap_eV": 5.64, "gap_is_direct": false, "least_direct_gap_eV": 5.95, "density_g_per_cm3": 3.33, "volume_Å3_per_atom": 9.74, "magnetic_order": "none", "dimensions_of_bonding": 3, "is_polar": false, "nearest_neighbours_Å": {"H–O": 1.0, "P–O": 1.52, "Zn–O": 1.99, "Ca–O": 2.37}, "neighbours": {"Ca": "8 O at 2.37 to 2.61 Å", "Zn": "6 O (2 at 1.99, 2 at 2.15 and 2 at 2.18 Å) [ZnO₆ octahedron, angles 86 to 94°]", "H1 and H2": "1 O at 1.00 Å, facing 1 O at 1.56 to 1.59 Å (O–H···O 169°)", "P": "4 O (1 at 1.52, 1 at 1.55 and 2 at 1.56 Å)", "O1": "2 H at 1.00 Å (108° apart), 1 Zn at 1.99 Å and 1 Ca at 2.40 Å", "O2 and O5": "1 P at 1.56 Å, 1 Zn at 2.15 to 2.18 Å (P–O–Zn 124 to 135°) and 2 Ca at 2.48 to 2.61 Å", "O3": "1 P at 1.55 Å and 1 Ca at 2.37 Å", "O4": "1 P at 1.52 Å and 2 Ca at 2.40 and 2.47 Å"}, "shortest_distances_of_other_pairs_Å": {"Ca–Zn": 3.48, "Ca–Ca": 3.84}, "lowest_mixture_of_other_formulas": [{"formula": "Zn3(PO4)2·4H2O", "space_group": "P-1", "share_of_atoms": 0.439, "formation_energy_eV_per_atom": -1.624, "structure_is_by_analogy": true}, {"formula": "Ca5(PO4)3(OH)", "space_group": "P6_3", "share_of_atoms": 0.386, "formation_energy_eV_per_atom": -3.052, "structure_is_from": "the Materials Project"}, {"formula": "CaHPO4", "space_group": "P1", "share_of_atoms": 0.123, "formation_energy_eV_per_atom": -2.592, "structure_is_from": "the Materials Project"}, {"formula": "H2O", "space_group": "Cmc2_1", "share_of_atoms": 0.053, "formation_energy_eV_per_atom": -1.045, "structure_is_from": "the Materials Project"}], "energy_above_that_mixture_meV_per_atom": -5}, "structure": {"cell": {"a": 5.474, "b": 5.721, "c": 6.75, "alpha": 107.24, "beta": 97.39, "gamma": 108.86}, "sites": [["Ca", "2i", 0.3486, 0.699, 0.2369], ["Zn", "1a", 0, 0, 0], ["H", "2i", 0.0821, 0.1691, 0.6859], ["H", "2i", 0.1458, 0.1255, 0.3969], ["P", "2i", 0.333, 0.6625, 0.7546], ["O", "2i", 0.0707, 0.9501, 0.278], ["O", "2i", 0.1015, 0.657, 0.8674], ["O", "2i", 0.2802, 0.3741, 0.6133], ["O", "2i", 0.3645, 0.8403, 0.6233], ["O", "2i", 0.4107, 0.2565, 0.0678]], "relaxed_in": "r²SCAN", "before_relaxation": {"source": "a calculated one from the Materials Project", "space_group": "P-1", "cell": {"a": 5.565, "b": 5.77, "c": 6.869, "alpha": 107.39, "beta": 97.29, "gamma": 108.96}, "sites": [["Ca", "2i", 0.3506, 0.7016, 0.2388], ["Zn", "1a", 0, 0, 0], ["H", "2i", 0.082, 0.1721, 0.6876], ["H", "2i", 0.1419, 0.127, 0.3964], ["P", "2i", 0.3336, 0.6607, 0.756], ["O", "2i", 0.0707, 0.9509, 0.2775], ["O", "2i", 0.1069, 0.6601, 0.871], ["O", "2i", 0.2738, 0.3691, 0.615], ["O", "2i", 0.3669, 0.8379, 0.6258], ["O", "2i", 0.4113, 0.2628, 0.071]]}}, "notes_on_the_results": {"notes": ["Through its 8 O, Ca shares edges with 3 Ca, 2 Zn and 2 P, and corners with 1 Zn and 3 P. Through its 6 O, Zn shares edges with 4 Ca, and corners with 2 Ca and 4 P. Through its 4 O, P shares edges with 2 Ca, and corners with 3 Ca and 2 Zn.", "The formation energy is relative to fcc Ca, hcp Zn, H₂ molecules, black P (measured enthalpies usually start from red P or else from white P, which lies higher) and O₂ molecules.", "No moments survive from a start with parallel spins.", "The band gap is indirect, from the zone-boundary point k = (0, 0.5, −0.5) to Γ. The least direct gap lies at Γ. Here k is in the reciprocal axes of the conventional cell."]}, "run_times": {"relaxation_and_ground_state": ["The learned potential PET-MAD, first guess at the structure, which DFT may not use (19 atoms): 15 s on 4 vCPUs (Intel Xeon).", "r²SCAN single point, 2 runs (19 atoms): 9 s (60 k-points, spin-polarised) and 22 s (210 k-points) on 16 vCPUs (Intel Xeon).", "r²SCAN relaxation (19 atoms, 60 k-points, 5 steps): 6 s on 16 vCPUs (Intel Xeon).", "r²SCAN single point with band energies, 2 runs (19 atoms, 60 k-points): 8 s (bands at 29 k-points) and 11 s (bands at 196 k-points) on 16 vCPUs (Intel Xeon).", "Together these used 16 vCPU-minutes."]}}